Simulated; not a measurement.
{"formula": "Cs2PuI2Cl2", "space_group": "I4/mmm", "property": "relaxed structure and formation energy", "method": {"name": "r²SCAN+rVV10", "program": "dft", "known_error": "On compounds of Pa to Cm in our tests, with or without rVV10, it missed over 50 measured formation enthalpies by 0.07 to 0.08 eV per atom and 147 volumes by 2.2% on average."}, "notes": ["A learned potential took the relaxation's first steps, and DFT finished it. No distortion of lower symmetry was looked for, except any that an order of spins or orbitals brings, so the crystal may be unstable against one.", "The values with spin–orbit coupling rest on a further run, with no atom moved and the spins started along c. All the others leave it out. With Pa to Cm we haven't tested the coupling's effect on the formation energy against measurement, and it can differ much between functionals and between programs.", "The hull is built from a list of measured and predicted phases of these elements, in the same method. Most of those were relaxed by a learned potential and then loosely by DFT, which in a few left the potential's cell as it was.", "In our tests the cohesive energies of Th to Cm missed by up to 1 eV per atom.", "The density takes Pu's mass number as 244.", "The formation energy is relative to bcc Cs, distorted δ-Pu (not its usual form, antiferromagnetic in r²SCAN+rVV10, unlike the real metal), solid I₂ and Cl₂ molecules.", "Our list of phases has no other structure of this formula, so none was compared.", "A partly filled 5f shell has several states in r²SCAN, and a calculation can end in one that is up to 0.1 eV per atom above the lowest, with another gap and another ranking of the magnetic orders. In our tests, r²SCAN's volumes for metals with moments on plutonium ran from 6% too small to 10% too large. In our tests, r²SCAN put plutonium's dihalides, Pu₂Cl₅ and Pu₂Br₅ 50 to 150 meV per atom below mixtures of the metal and the trihalide. That is doubtful, since a study of the phase diagram of Pu and PuCl₃ found no lower chloride (Los Alamos report LADC-5728).", "The moments on plutonium are the spins alone, without the orbital moment, which opposes the spin and is usually as large or larger. The real moments on plutonium, and their order, may be quite different, and in many such metals they vanish. With five 5f electrons plutonium's real moment is about 1 μB at most, and with six it is zero, so a larger spin here doesn't mean a larger real moment.", "Plutonium has no stable isotope, so this crystal is radioactive.", "Without a U, r²SCAN+rVV10 can turn an insulating oxide or halide with moments into a metal.", "r²SCAN+rVV10 can give a metal moments that are too large, or that the real one lacks, and can choose the wrong order."], "caution": "Some of these results are doubtful; see the notes after them.", "values": {"formation_energy_eV_per_atom": -1.994, "energy_above_hull_meV_per_atom": 38, "cohesive_energy_eV_per_atom": 3.54, "band_gap_eV": 0.0, "states_at_fermi_level_per_eV_per_atom": 0.06, "unenhanced_sommerfeld_coefficient_mJ_per_K2_per_mol_of_atoms": 0.14, "density_g_per_cm3": 4.69, "volume_Å3_per_atom": 42.25, "magnetic_order": "ferromagnetic", "kind_of_order_is_decided_in_this_method": false, "net_moment_μB_per_formula_unit": 6.0, "formation_energy_with_spin_orbit_eV_per_atom": -1.941, "band_gap_with_spin_orbit_eV": 0.0, "states_at_fermi_level_with_spin_orbit_per_eV_per_atom": 0.19, "dimensions_of_bonding": 3, "is_polar": false, "nearest_neighbours_Å": {"Pu–Cl": 2.79, "Pu–I": 3.2, "Cs–Cl": 3.73}, "neighbours": {"Cs": "4 Cl at 3.73 Å and 5 I (1 at 3.80 and 4 at 4.02 Å)", "Pu": "4 Cl at 2.79 Å and 2 I at 3.20 Å [PuCl₄I₂ octahedron]", "I": "1 Pu at 3.20 Å and 5 Cs (1 at 3.80 and 4 at 4.02 Å)", "Cl": "2 Pu at 2.79 Å (180° apart) and 4 Cs at 3.73 Å"}, "lowest_mixture_of_other_formulas": [{"formula": "CsI", "space_group": "Pm-3m", "share_of_atoms": 0.571, "formation_energy_eV_per_atom": -1.802, "structure_is_from": "the Materials Project"}, {"formula": "Pu2Cl5", "space_group": "C2/c", "share_of_atoms": 0.4, "formation_energy_eV_per_atom": -2.505, "structure_is_from": "OQMD"}, {"formula": "Pu", "share_of_atoms": 0.029}], "energy_above_that_mixture_meV_per_atom": 38}, "structure": {"cell": {"a": 5.587, "c": 18.953}, "sites": [["Cs", "4e", 0, 0, 0.3693], ["Pu", "2a", 0, 0, 0], ["I", "4e", 0, 0, 0.1688], ["Cl", "4c", 0, 0.5, 0]], "relaxed_in": "r²SCAN+rVV10", "before_relaxation": {"source": "a calculated one from the Alexandria database", "space_group": "I4/mmm", "cell": {"a": 5.63, "c": 19.591}, "sites": [["Cs", "4e", 0, 0, 0.3659], ["Pu", "2a", 0, 0, 0], ["I", "4e", 0, 0, 0.1647], ["Cl", "4c", 0, 0.5, 0]]}}, "notes_on_the_results": {"notes": ["The states at the Fermi level are averaged over about 0.1 eV. Its bands overlap so little that this average may be what gives it most of them, so they and the Sommerfeld coefficient are only rough.", "Through its 2 I and 4 Cl, Pu shares corners with 4 Pu (Pu–Cl–Pu 180°). That count leaves out Cs.", "The magnetic order is undecided, since an order that lay near or below parallel spins in rougher runs has no final run on this structure.", "A distortion to a lower symmetry shifts atoms by up to 0.02 Å, which is averaged out in the structure that is given.", "Any gap is under 0.05 eV, as the valence and conduction bands touch or nearly do. They are at most 0.01 eV apart. DFT can miss strong correlation in the 5f bands of plutonium, so the real states at the Fermi level may be quite different.", "With spin–orbit coupling any gap is at most 0.03 eV."]}, "run_times": {"relaxation_and_ground_state": ["The learned potential PET-OMat, first guess at the structure, which DFT may not use (7 atoms): 9 s on 4 vCPUs (Intel Xeon).", "r²SCAN+rVV10 single point, 7 runs (spin-polarised): from 31 s (7 atoms, 72 k-points, light settings) to 96 s (14 atoms, 32 k-points, light settings) on 4 vCPUs (Intel Xeon), summing to 7.2 min.", "r²SCAN+rVV10 single point, 4 runs (spin-polarised): from 17 s (14 atoms, 36 k-points, light settings) to 5.9 min (28 atoms, 64 k-points, light settings) on 16 vCPUs, summing to 13 min.", "r²SCAN+rVV10 single point (28 atoms, 64 k-points, spin-polarised, light settings): 12 min on 32 vCPUs (Intel Xeon).", "r²SCAN+rVV10 relaxation, 6 runs (spin-polarised): from 49 s (7 atoms, 392 k-points, 2 steps) to 27 min (28 atoms, 80 k-points, 3 steps) on 16 vCPUs, summing to 48 min.", "r²SCAN+rVV10 relaxation (28 atoms, 24 k-points, spin-polarised, 6 steps): 17 min on 32 vCPUs (Intel Xeon).", "r²SCAN+rVV10 relaxation, with its SCF unconverged (28 atoms, 24 k-points, spin-polarised): 16 min on 16 vCPUs (Intel Xeon).", "r²SCAN+rVV10 single point with band energies, 4 runs (7 atoms, 320 k-points, spin-polarised): from 2.2 min (bands at 27 k-points) to 5.0 min (bands at 5 k-points) on 16 vCPUs, summing to 16 min.", "r²SCAN+rVV10 single point with density of states (7 atoms, 64 k-points, 512-point k-mesh for the density of states, spin-polarised): 1.9 min on 16 vCPUs (Intel Xeon).", "r²SCAN+rVV10+SOC single point with density of states (7 atoms, 64 k-points, 512-point k-mesh for the density of states): 4.2 min on 16 vCPUs (AMD EPYC).", "r²SCAN+rVV10+SOC single point with band energies, 2 runs (7 atoms, 64 k-points): 8.5 min (bands at 18 k-points) and 12 min (with a search for the band edges over many further k-points) on 16 vCPUs (Intel Xeon).", "Together these used 48 vCPU-hours."]}}